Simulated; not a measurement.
{"series": "Ti in place of Si at the asymmetric 82° boundary (-1 3 -2)/(-1 0 1) of TiSi2 (C54)", "what_changes": "the coverage", "about": "These values are gathered from the members' own records, and the series may have further members that aren't given here. A pair of members is compared in the methods that have both. The methods disagree on it if two put it in opposite orders, each by more than any stated margin, and it's otherwise too close to tell if one is within that margin. Signs are counted likewise. A percentage is null where the mean size is within the margin. Agreement between methods doesn't show that they're right.", "quantities": [{"quantity": "the added specific resistance at 300 K, in fΩ m²", "methods_and_checks": ["Plane-wave DFT, of one flat boundary in a small repeat, which r²SCAN relaxed from learned potentials' proposals. Clean, it has about 2.0 fΩ m² in r²SCAN. A resistance is from the Landauer transmission, and leaves out the perfect crystals' ballistic one. We found no usable measurement of what a known amount of an impurity adds to a boundary's resistance. On elemental metals' clean boundaries this method missed its lab check, as in earlier studies, since real polycrystals resisted up to several times as much. These energies haven't been compared with measurements."], "members": [{"member": "2.48 per nm²", "note": "The added resistance includes any change of the host's own form, which wasn't told apart from the guests' effect.", "r²SCAN": -0.08, "PBEsol": -0.07, "LAK": -0.071}, {"member": "4.97 per nm²", "note": "The added resistance includes any change of the host's own form, which wasn't told apart from the guests' effect. Fewer than two of the independent searches ended on a form that r²SCAN puts within 0.03 J/m² of this one, so a lower one may well exist. Moments lower the cell with its guests by 0.02 eV in r²SCAN (with up to 0.3 μB). Not every method gains by them, so they may be a functional's error. The energy takes that state, unrelaxed, but the structure and the resistance are those of the higher state without spin.", "r²SCAN": 0.28, "PBEsol": 0.26, "LAK": 0.29}, {"member": "9.93 per nm²", "note": "The added resistance includes any change of the host's own form, which wasn't told apart from the guests' effect. Fewer than two of the independent searches ended on a form that r²SCAN puts within 0.03 J/m² of this one, so a lower one may well exist. Atoms in the middle between the two boundaries lie up to 0.2 Å from the crystal's sites, so the junction is strained where it meets the perfect crystals, and a longer cell may give other values. The disturbed atoms spread over 13 Å, which leaves on average only 4 Å of undisturbed crystal between one boundary and the next, so thicker grains may give other values.", "r²SCAN": 1.35, "PBEsol": 1.34, "LAK": 1.36}], "agreement": {"margin": 0.03, "all methods": {"on_each_member's_sign": {"agree": 3, "disagree": 0}, "on_each_pair's_order": {"agree": 3, "disagree": 0}}, "PBEsol against r²SCAN": {"on_each_member's_sign": {"agree": 3, "disagree": 0}, "on_each_pair's_order": {"agree": 3, "disagree": 0}, "mean_difference": -0.00667, "mean_absolute_difference_as_percent_of_the_mean_size": 2.3, "mean_absolute_difference_in_changes_between_members_as_percent_of_their_mean_size": 2.1}, "LAK against r²SCAN": {"on_each_member's_sign": {"agree": 3, "disagree": 0}, "on_each_pair's_order": {"agree": 3, "disagree": 0}, "mean_difference": 0.00967, "mean_absolute_difference_as_percent_of_the_mean_size": 1.7, "mean_absolute_difference_in_changes_between_members_as_percent_of_their_mean_size": 0.1}}}, {"quantity": "the segregation energy from the bulk, in eV for each guest, which favours the boundary if negative", "methods_and_checks": ["Plane-wave DFT, of one flat boundary in a small repeat, which r²SCAN relaxed from learned potentials' proposals. Clean, it has about 2.0 fΩ m² in r²SCAN. A resistance is from the Landauer transmission, and leaves out the perfect crystals' ballistic one. We found no usable measurement of what a known amount of an impurity adds to a boundary's resistance. On elemental metals' clean boundaries this method missed its lab check, as in earlier studies, since real polycrystals resisted up to several times as much. These energies haven't been compared with measurements."], "members": [{"member": "2.48 per nm²", "note": "The added resistance includes any change of the host's own form, which wasn't told apart from the guests' effect.", "r²SCAN": -1.84, "PBEsol": -1.76, "RPBE": -1.66}, {"member": "4.97 per nm²", "note": "The added resistance includes any change of the host's own form, which wasn't told apart from the guests' effect. Fewer than two of the independent searches ended on a form that r²SCAN puts within 0.03 J/m² of this one, so a lower one may well exist. Moments lower the cell with its guests by 0.02 eV in r²SCAN (with up to 0.3 μB). Not every method gains by them, so they may be a functional's error. The energy takes that state, unrelaxed, but the structure and the resistance are those of the higher state without spin.", "r²SCAN": -1.35, "PBEsol": -1.28, "RPBE": -1.22}, {"member": "9.93 per nm²", "note": "The added resistance includes any change of the host's own form, which wasn't told apart from the guests' effect. Fewer than two of the independent searches ended on a form that r²SCAN puts within 0.03 J/m² of this one, so a lower one may well exist. Atoms in the middle between the two boundaries lie up to 0.2 Å from the crystal's sites, so the junction is strained where it meets the perfect crystals, and a longer cell may give other values. The disturbed atoms spread over 13 Å, which leaves on average only 4 Å of undisturbed crystal between one boundary and the next, so thicker grains may give other values.", "r²SCAN": -1.36, "PBEsol": -1.26, "RPBE": -1.22}], "agreement": {"margin": 0.1, "all methods": {"on_each_member's_sign": {"agree": 3, "disagree": 0}, "on_each_pair's_order": {"agree": 2, "disagree": 0, "too_close_to_tell": 1}}, "PBEsol against r²SCAN": {"on_each_member's_sign": {"agree": 3, "disagree": 0}, "on_each_pair's_order": {"agree": 2, "disagree": 0, "too_close_to_tell": 1}, "mean_difference": 0.0833, "mean_absolute_difference_as_percent_of_the_mean_size": 5.5, "mean_absolute_difference_in_changes_between_members_as_percent_of_their_mean_size": 6.1}, "RPBE against r²SCAN": {"on_each_member's_sign": {"agree": 3, "disagree": 0}, "on_each_pair's_order": {"agree": 2, "disagree": 0, "too_close_to_tell": 1}, "mean_difference": 0.15, "mean_absolute_difference_as_percent_of_the_mean_size": 9.9, "mean_absolute_difference_in_changes_between_members_as_percent_of_their_mean_size": 10.2}}}]}